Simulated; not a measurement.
{"formula": "CaNi2Ga3", "space_group": "P6/mmm", "property": "orbital make-up of the electronic states", "method": {"name": "r²SCAN, with Löwdin's projections of the states", "program": "our DFT code", "known_error": "In our tests on 61 crystals, our DFT code and VASP agreed within 0.05 eV on a centre and 1 point on a share nine times in ten, but another choice of orbitals often changes a share by 10 to 60% of itself, and typically moves a centre by 0.1 eV, or by 0.3 for an early metal's d and 0.7 for a metal's p."}, "notes": ["Our DFT code projects the states on free atoms' orbitals, made orthogonal by Löwdin's method, and our own script averages over energy, so counts and shares are approximate.", "A shell's centre is the mean energy of the middle 80% of its filled states, over all its element's atoms, and its marks are the means around their 10% and 90% points. Its count includes its share of the bonds, so a formally empty shell has one too.", "Energies are from the Fermi level, and states are counted down to −12 eV, or −17 for Ga 4s and Ga 4p. A shell may have gaps between its marks, so its centre is a mean and needn't be a level. Weight in a distant band can pull a mark far out, and the centre too.", "Densities of states are of both spins, and are converged to about 5%, except beside narrow peaks and in dips. Those at the Fermi level are averaged over about 0.1 eV, so beside a steep edge they take in its tail.", "The rest of the states lies in shells that aren't named, such as most elements' outer s, or in no orbital, as between the atoms. Most metals' empty p shells aren't projected on, so their neighbours' counts and shares take in part of that weight.", "The empty d shell of Ca is projected on for the shares, and not for the counts.", "The d shell of Ca is wide enough to take in part of the neighbours' states, so its weight at the Fermi level can be too high."], "values": {"filled_shells": {"Ni 3d": {"electrons_per_atom": 8.9, "centre_eV": -1.87, "lower_mark_eV": -3.0, "upper_mark_eV": -0.8}, "Ga 4s": {"electrons_per_atom": 1.1, "centre_eV": -6.97, "lower_mark_eV": -10.1, "upper_mark_eV": -3.0}, "Ga 4p": {"electrons_per_atom": 2.6, "centre_eV": -3.53, "lower_mark_eV": -8.2, "upper_mark_eV": -0.5}}, "states_at_the_fermi_level_per_eV_per_atom": 0.59, "mean_states_per_eV_per_atom_in_ranges_from_the_fermi_level": {"−1.5 to 0 eV": 0.88, "−0.3 to 0 eV": 0.63, "0 to 0.3 eV": 0.49, "0 to 1.5 eV": 0.32}, "shares_at_the_fermi_level_percent": {"Ni 3d": 41, "Ga 4p": 37, "Ca 3d": 14, "Ga 4s": 3, "the rest": 5}, "states_at_the_fermi_level_per_eV_per_atom_of_its_element": {"Ca 3d": 0.49, "Ni 3d": 0.73, "Ga 4s": 0.039, "Ga 4p": 0.43}}, "structure": {"cell": {"a": 5.301, "c": 3.888}, "sites": [["Ca", "1a", 0, 0, 0], ["Ni", "2c", "1/3", "2/3", 0], ["Ga", "3g", 0.5, 0, 0.5]], "relaxed_in": "r²SCAN", "starting_structure": "a calculated one from the Alexandria database"}, "ground_state": {"method": "r²SCAN", "program": "our DFT code", "energy_above_hull_meV_per_atom": 60, "magnetic_order": "none"}, "notes_on_the_results": {"notes": ["Within 1.5 eV of the Fermi level the density of states, per eV and atom and averaged over about 0.1 eV, is highest (1.63) at the lower end of that range. Within 1.5 eV of the Fermi level it is lowest (0.20) at +1.10 eV.", "The remaining notes are on the crystal's structure and ground state.", "The crystal lies 60 meV per atom above another structure of this formula, one from the Materials Project in space group Cmcm."]}, "run_times": {"this_property": ["Our DFT code, r²SCAN single point with density of states, 2 runs (6 atoms, 576 k-points, 3,332-point k-mesh for the density of states): 30 to 66 s each on 4 vCPUs (Intel Xeon).", "Of these, the runs added for the analysis of the shells (methods run: r²SCAN) used 2.0 vCPU-minutes.", "Of these, the runs added for the analysis of the Fermi level (methods run: r²SCAN) used 4.4 vCPU-minutes.", "A calculation may also rest on runs that weren't added for it."]}}